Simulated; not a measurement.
{"formula": "Sc2Co2In", "space_group": "Immm", "property": "plasma frequency and Fermi velocity", "method": {"name": "r²SCAN", "program": "The DFT code and BoltzTraP2 26.3.1", "known_error": "In our tests on 28 metals, its plasma frequencies missed the measured ones by 13% in the median and were mostly too high, most of all in the magnets Fe and FeSn, at 1.7 and 2.6 times the measured."}, "notes": ["BoltzTraP2 interpolated the bands from 1400 irreducible k-points. The sums over the Fermi surface are at 300 K, without spin–orbit coupling. The plasma frequency is Drude's, unscreened. All electrons are taken to have one mean free path λ, which isn't calculated. Correlations that make electrons heavier are left out.", "These are the figures of the magnetic order that is given, and can change much with that order.", "The remaining notes are on the crystal's structure and ground state.", "r²SCAN puts the magnetic metals Cr, Fe and Co too low in energy beside many of their compounds, so one that has been made can seem unstable, most of all where that element is among its competing phases.", "r²SCAN can give a metal moments that are too large, or that the real one lacks, and can choose the wrong order."], "caution": "The crystal's structure or ground state is in some doubt; see the notes after the results.", "structure": {"cell": {"a": 4.279, "b": 5.349, "c": 7.482}, "sites": [["Sc", "4i", 0, 0, 0.2929], ["Co", "4g", 0, 0.2934, 0], ["In", "2b", 0, 0.5, 0.5]], "relaxed_in": "r²SCAN", "starting_structure": "a calculated one from the Alexandria database"}, "values": {"plasma_frequency_eV": 3.11, "rms_fermi_velocity_1e5_m_per_s": 3.13, "resistivity_times_mean_free_path_1e-16_ohm_m2": 17.6, "lowest_plasma_frequency_eV": 2.06, "highest_plasma_frequency_eV": 3.94, "resistivity_times_mean_free_path_along_best_axis_1e-16_ohm_m2": 12.0, "resistivity_times_mean_free_path_along_worst_axis_1e-16_ohm_m2": 33.3}, "ground_state": {"method": "r²SCAN", "program": "dft", "energy_above_hull_meV_per_atom": 106, "magnetic_order": "antiferromagnetic"}, "notes_on_the_results": {"notes": ["The plasma frequency is 3.94 eV along a, 3.03 along c and 2.06 along b, with a root mean square of 3.11. On their own k-mesh, these sums have 0.65 states per eV and atom at the Fermi level.", "The resistivity times λ is 12.0 × 10⁻¹⁶ Ω m² along a, 17.5 along c and 33.3 along b, with a harmonic mean of 17.6.", "The remaining notes are on the crystal's structure and ground state.", "Another structure of this formula, one built by analogy with a form of Sc₂Ni₂In, in space group P4/mbm, lies 9 meV per atom below the crystal."]}, "run_times": {"this_property": ["r²SCAN single point with band energies, 8 runs (10 atoms, 576 k-points, spin-polarised): from 9 s (bands at 84 k-points) to 1.9 min (bands at 520 k-points) on 16 vCPUs, summing to 5.5 min.", "BoltzTraP2, band interpolation and Boltzmann transport, 4 runs (10 atoms, 12 bands): from 4 s (84 irreducible k-points) to 10 s (1,400 irreducible k-points) on 4 vCPUs (AMD EPYC), summing to 22 s.", "Together these used 90 vCPU-minutes."]}}